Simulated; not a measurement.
{"formula": "Mg5PdAl", "space_group": "P4/mmm", "property": "relaxed structure and formation energy", "method": {"name": "r²SCAN", "program": "dft", "known_error": "On alloys and other crystals with few anions or none in our tests, it missed measured formation enthalpies by 0.05 eV per atom and volumes by 1.5% on average. Its competing phases and elements may have used any of our builds. Put on one zero, their energies agreed within 0.13 meV per atom in nine of ten, but about one magnetic run in fifty ended in another state."}, "notes": ["A learned potential took the relaxation's first steps, and DFT finished it. No distortion of lower symmetry was looked for, except any that an order of spins or orbitals brings, so the crystal may be unstable against one.", "The hull is built from a list of measured and predicted phases of these elements, in the same method. Most of those were relaxed by a learned potential and then loosely by DFT, which in a few left the potential's cell as it was.", "In our tests the cohesive energies of 22 transition metals missed by 0.4 eV per atom on average, and a compound carries its elements' errors in proportion.", "The states at the Fermi level are averaged over about 0.1 eV.", "A label such as Mg1 counts that element's sites, in the structure's order.", "The formation energy is relative to hcp Mg, fcc Pd (ferromagnetic in r²SCAN, unlike the real metal; the moments lower that metal by about 10 meV per Pd atom) and fcc Al.", "Our list of phases has no other structure of this formula, so none was compared."], "values": {"formation_energy_eV_per_atom": -0.221, "energy_above_hull_meV_per_atom": 71, "cohesive_energy_eV_per_atom": 2.54, "band_gap_eV": 0.0, "states_at_fermi_level_per_eV_per_atom": 0.34, "unenhanced_sommerfeld_coefficient_mJ_per_K2_per_mol_of_atoms": 0.8, "density_g_per_cm3": 2.97, "volume_Å3_per_atom": 20.36, "magnetic_order": "none", "dimensions_of_bonding": 3, "is_polar": false, "nearest_neighbours_Å": {"Mg–Pd": 2.7, "Mg–Mg": 2.97, "Mg–Al": 3.03}, "neighbours": {"Mg1": "8 Mg at 3.03 Å and 4 Al at 3.18 Å", "Mg2": "2 Pd at 2.70 Å (113° apart), 7 Mg (1 at 2.97, 2 at 3.03 and 4 at 3.18 Å) and 2 Al at 3.03 Å", "Pd": "8 Mg at 2.70 Å [cube]", "Al": "12 Mg (8 at 3.03 and 4 at 3.18 Å) [cuboctahedron]"}, "lowest_mixture_of_other_formulas": [{"formula": "Mg", "share_of_atoms": 0.486}, {"formula": "Mg3Pd2Al", "space_group": "Fd-3m", "share_of_atoms": 0.343, "formation_energy_eV_per_atom": -0.647, "structure_is_by_analogy": true}, {"formula": "Mg2PdAl3", "space_group": "P6_3/mmc", "share_of_atoms": 0.171, "formation_energy_eV_per_atom": -0.408, "structure_is_from": "Alexandria"}], "energy_above_that_mixture_meV_per_atom": 71}, "structure": {"cell": {"a": 4.501, "c": 7.035}, "sites": [["Mg", "1a", 0, 0, 0], ["Mg", "4i", 0, 0.5, 0.2889], ["Pd", "1b", 0, 0, 0.5], ["Al", "1c", 0.5, 0.5, 0]], "relaxed_in": "r²SCAN", "before_relaxation": {"source": "a calculated one from the Alexandria database", "space_group": "P4/mmm", "cell": {"a": 4.506, "c": 7.125}, "sites": [["Mg", "1a", 0, 0, 0], ["Mg", "4i", 0, 0.5, 0.2895], ["Pd", "1b", 0, 0, 0.5], ["Al", "1c", 0.5, 0.5, 0]]}}, "notes_on_the_results": {"notes": ["No moments survive from a start with parallel spins."]}, "run_times": {"relaxation_and_ground_state": ["The learned potential PET-MAD, first guess at the structure, which DFT may not use (7 atoms): 18 s on 4 vCPUs (AMD EPYC).", "r²SCAN single point, 4 runs (7 atoms): from 6 s (216 k-points, light settings) to 9 s (216 k-points, spin-polarised, light settings) on 4 vCPUs (AMD EPYC), summing to 32 s.", "r²SCAN relaxation (7 atoms, 294 k-points, 5 steps): 11 s on 4 vCPUs (AMD EPYC).", "r²SCAN single point with band energies (7 atoms, 288 k-points, bands at 160 k-points): 15 s on 4 vCPUs (AMD EPYC).", "Together these used 5.1 vCPU-minutes."]}}